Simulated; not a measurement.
{"fragment": "SiClF2", "formula": "SiClF2", "face": "Mo₅Si₃(110)", "about": "Part of a network of reactions for the thermal atomic layer deposition of Mo5Si3 on itself. The slab was cut from the crystal at rev-vdW-DF2's lattice (a = 9.661, c = 4.905 Å), and is 6.8 Å thick, with its lowest 39% of atoms held and Si outermost. In rev-vdW-DF2 it had the lowest surface energy of 18 endings of 3 low-index faces that aren't polar, each in its smallest cell, at chemical potentials midway between those of the film's equilibria with its two neighbouring solids. In rev-vdW-DF2's tests of this slab with Cl, CO and an adatom, a finer k-mesh than the energies' moved an energy of adsorption by up to 0.01 eV (0.7%), a wider cell (where the site was the same) by 0.010 eV (0.5%), and more held layers by 0.11 eV (5.8%), where the percentages are of those energies' mean size.", "method": "Plane-wave PAW DFT. rev-vdW-DF2 made the structures and vibrations, from starts that learned potentials proposed, and r²SCAN+rVV10, optB88-vdW and RPBE are single points on those structures. optB88-vdW is close kin to rev-vdW-DF2, so their agreement shows little, and RPBE has no dispersion, so it binds large fragments too weakly. A star marks what is adsorbed. Each fragment is alone in its cell on a clean face, where a film that grows is crowded and rough. Energies are electronic, with no zero-point energy unless they say so. The slab is Mo30Si24, with its lowest 21 atoms held, in a cell of 1.01 nm² by 22.5 Å, with a dipole correction. Its k-mesh is 2×2 shifted for structures and 3×3 for energies, which are extrapolated from a Gaussian smearing of 0.2 eV. Each energy had a search for lower electronic states. rev-vdW-DF2's also tested for a magnet, and the other methods have spin only where it found one. Free molecules and solids were relaxed in rev-vdW-DF2 too, in cells and meshes of their own, and each method has one cutoff for them and the slab. Atoms count as bonded within 1.22 times the sum of their covalent radii plus 0.1 Å, and hollows of different stacking aren't told apart. Wavenumbers are with the slab held still, so by the reduced mass the stretch of a bond to one of its atoms is too low, by up to about half where that atom is much the lighter.", "search": "The learned potential PET-MAD relaxed 112 starts, which were made by docking it at random sites. It then tried 64 changes to the lowest. Another learned potential relaxed 144 more starts. DFT relaxed 5 of the proposed structures.", "known_errors": ["Against 9 binding energies of H, O and small molecules on Ru, Rh and Ir, derived from measurements, the mean absolute error was 0.33 eV (29% of the mean size) in rev-vdW-DF2, 0.49 (43%) in r²SCAN+rVV10, 0.33 (29%) in optB88-vdW and 0.29 (25%) in RPBE. In rev-vdW-DF2, all of them were too strong. RPBE's error is mostly that of NH₃ and two alkanes, which it binds too weakly or not at all. In rev-vdW-DF2, 7 differences between them of over 0.2 eV (0.61 on average) were 25% off, and 100% had the right sign. So rev-vdW-DF2 missed our pass mark (0.2 eV and 25%, with differences under 50% off and 85% right in sign). Trends between faces are barely tested. No measured case had a halogen, a precursor or a large ligand, or was on Mo or a compound.", "A random 75 early fragments were searched again, about three times as hard and from another seed. In rev-vdW-DF2 that found a state over 0.1 eV lower (3% of a mean formation energy) in 6 of them, by at most 0.8 eV. The larger ones among them had had about 50 to 65 starts on PET-MAD, where later ones have 112."], "first_starts_that_became_something_else_on_PET-MAD": {"SiF2* + Cl*": 19, "SiClF* + F*": 3}, "formation_energy_eV": {"reaction": "2 HF(g) + SiH4(g) + HCl(g) → SiClF2* + 3.5 H2(g)", "rev-vdW-DF2": -4.3, "r²SCAN+rVV10": -4.51, "optB88-vdW": -4.44, "RPBE": -3.18, "range": "1.33 eV, 32% of their mean size (0.21 eV without RPBE)", "signs": "agree"}, "in_rev-vdW-DF2": {"bonded": "Si to 1 Mo; Cl to 1 Mo", "bonds_to_the_slab_Å": {"Si2–Mo(s)": [2.46], "Cl4–Mo(s)": [2.66]}, "own_bonds_Å": {"F1–Si2": 1.61, "Si2–F3": 1.62, "Si2–Cl4": 2.17}, "bader_charge_e": -0.38, "bader_charges_e": {"F1": -0.86, "Si2": 2.03, "F3": -0.86, "Cl4": -0.69}, "work_function_eV": {"clean": 4.92, "with_it": 5.39}, "d_band_centre_of_the_bonded_atoms_when_clean_eV": -0.32, "largest_move_of_a_slab_atom_Å": 0.21, "wavenumbers_cm-1": "24 52 92 149 157 178 208 268 362 406 796 838", "poses_and_their_eV_above_it_on_the_structures_mesh": [["Si to 1 Mo; Cl to 1 Mo", 0.0], ["Si to 2 Mo; F to 1 Mo", 0.03]], "structure_Å": "F1 0.00 0.00 2.61; Si2 -1.18 0.28 1.55; F3 -2.10 1.37 2.31; Cl4 -2.40 -1.50 1.84; Mo(s) -0.73 0.46 -0.87; Mo(s) -2.63 -1.61 -0.81"}, "run_times": ["a search for a fragment's poses with the learned potential PET-MAD (58 atoms): 402 s on 16 vCPUs (AMD EPYC).", "relaxations with a learned potential, and not DFT (58 atoms): 15 s on one shared H100.", "rev-vdW-DF2 relaxation of a slab, 6 runs (54 to 58 atoms): 20 to 169 s each on 16 vCPUs (AMD EPYC, Intel Xeon).", "rev-vdW-DF2 single point on a slab, with a search for lower electronic states, 4 runs (54 to 58 atoms): 14 to 245 s each on 16 vCPUs (AMD EPYC, Intel Xeon).", "r²SCAN+rVV10 single point on a slab, with a search for lower electronic states, 2 runs (54 to 58 atoms): 67 to 105 s each on 16 vCPUs (AMD EPYC, Intel Xeon).", "optB88-vdW single point on a slab, with a search for lower electronic states, 2 runs (54 to 58 atoms): 19 to 33 s each on 16 vCPUs (AMD EPYC).", "RPBE single point on a slab, with a search for lower electronic states, 2 runs (54 to 58 atoms): 16 to 69 s each on 16 vCPUs (AMD EPYC, Intel Xeon).", "rev-vdW-DF2 force constants of an adsorbate by finite differences in the DFT code (58 atoms): 208 s on 16 vCPUs (AMD EPYC)."]}